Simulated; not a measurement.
{"formula": "Cu3VTe3Se", "space_group": "R3m", "property": "lattice thermal conductivity", "of": {"temperature_K": 300}, "method": {"name": "the phonons' Boltzmann equation with three-phonon, four-phonon and isotope scattering, and wave-like tunnelling between branches, on forces from r²SCAN", "program": "The DFT code, phono3py 4.13 and FourPhonon 1.3, with our own scripts for the force constants", "known_error": "In our test of r²SCAN near 300 K on 44 crystals that are bonded in three dimensions, it lay typically 13% above single crystals' measured values and 50% above polycrystals', and one in ten was off by a factor of 2."}, "notes": ["Te and Se are ordered here on sites with like surroundings, over which a real sample may mix them at random. The conductivity is the ordered model's. Scattering by disorder is left out, so the disordered alloy's may be several times lower, above all where it mixes unlike masses.", "The conductivity is a mean over directions, for the perfect lattice as it is at 0 K, whether or not that survives to this temperature.", "The force constants were fitted to the forces in 170 randomly displaced supercells, with Born charges found by perturbation theory with r²SCAN.", "The strongest bonds set the cubic forces' share, which says little of a loosely held atom.", "The carriers' medians are weighted by the heat that each mode carries, and that of the free path needn't be the product of the other two. These medians follow whichever modes still carry the heat, so more scattering can raise them.", "Branches are counted from the lowest at each wavevector.", "The phonons' mesh has 1,701 wavevectors, and a listed mode's share of the heat is that of all its equivalent wavevectors together. The modes nearest Γ also stand for the longer waves that the mesh misses, so their shares, and those of the lowest frequencies, depend on the mesh.", "Tunnelling between branches is in the conductivity, and is left out of the shares of the heat and of the medians.", "The grains' walls are taken to scatter every phonon.", "Wavevectors q are in the reciprocal axes of the conventional cell.", "The values leave out spin–orbit coupling.", "The remaining notes are on the crystal's structure and ground state.", "r²SCAN puts Cu's and Ag's filled d levels too high, so such a compound's gap is typically 0.6 to 1.1 eV too narrow, and can close."], "values": {"conductivity_W_per_m_K": 6.0, "conductivity_by_axis_W_per_m_K": {"a": 6.0, "b": 6.0, "c": 6.1}, "isotopically_pure_conductivity_W_per_m_K": 6.2, "conductivity_in_100_nm_grains_W_per_m_K": 3.1, "frequency_below_which_heat_is_carried_in_100_nm_grains_cm-1": {"50%": 44, "90%": 90}, "percent_of_heat_by_the_lowest_three_branches_in_100_nm_grains": 78, "lattice_thermal_diffusivity_mm2_per_s": 3.8, "isochoric_heat_capacity_MJ_per_m3_K": 1.58, "heat_carriers": {"median_free_path_nm": 93, "median_speed_km_per_s": 1.7, "median_lifetime_ps": 48, "percent_of_heat_capacity_that_carries_half_the_heat": 1.3}, "frequency_below_which_heat_is_carried_cm-1": {"50%": 35, "90%": 65}, "percent_of_heat_by_frequency_cm-1": {"0 to 10": 5, "10 to 20": 19, "20 to 30": 16, "30 to 40": 19, "40 to 50": 17, "50 to 60": 12, "60 to 70": 4, "70 to 80": 2, "80 to 90": 2, "90 to 100": 2, "over 100": 3}, "percent_of_heat_by_branch": {"1": 23, "2": 31, "3": 33, "4": 3, "5": 2, "6": 1, "7 to 24": 7}, "modes_that_carry_the_most_heat": [{"branch": 3, "at": "q = (1/9, 0, 0)", "equivalent_wavevectors": 6, "frequency_cm-1": 18, "speed_km_per_s": 3.3, "lifetime_ps": 160, "percent_of_heat": 4.1}, {"branch": 1, "at": "q = (1/9, 0, 0)", "equivalent_wavevectors": 6, "frequency_cm-1": 10, "speed_km_per_s": 1.9, "lifetime_ps": 330, "percent_of_heat": 2.6}, {"branch": 2, "at": "q = (1/9, 0, 0)", "equivalent_wavevectors": 6, "frequency_cm-1": 10, "speed_km_per_s": 1.9, "lifetime_ps": 290, "percent_of_heat": 2.4}, {"branch": 3, "at": "q = (0, 0, 1/7)", "equivalent_wavevectors": 2, "frequency_cm-1": 15, "speed_km_per_s": 3.1, "lifetime_ps": 300, "percent_of_heat": 2.1}, {"branch": 3, "at": "q = (0, 1/9, 1/7)", "equivalent_wavevectors": 6, "frequency_cm-1": 22, "speed_km_per_s": 3.1, "lifetime_ps": 95, "percent_of_heat": 1.8}, {"branch": 3, "at": "q = (1/9, 1/9, 1/7)", "equivalent_wavevectors": 12, "frequency_cm-1": 33, "speed_km_per_s": 2.9, "lifetime_ps": 55, "percent_of_heat": 1.5}, {"branch": 2, "at": "q = (0, 1/9, 1/7)", "equivalent_wavevectors": 6, "frequency_cm-1": 14, "speed_km_per_s": 1.9, "lifetime_ps": 220, "percent_of_heat": 1.5}, {"branch": 2, "at": "q = (1/9, 0, 1/7)", "equivalent_wavevectors": 6, "frequency_cm-1": 13, "speed_km_per_s": 1.8, "lifetime_ps": 230, "percent_of_heat": 1.5}], "heat_capacity_weighted_anharmonic_linewidth_percent_of_frequency": 1.0, "cubic_forces_at_classical_thermal_displacements_percent_of_harmonic": 20, "four_phonon_percent_of_heat_carrying_phonons_scattering": 10, "tunnelling_percent_of_conductivity": 1}, "structure": {"cell": {"a": 8.174, "c": 10.265}, "sites": [["Cu", "9b", 0.1638, 0.8362, 0], ["V", "3a", 0, 0, 0.1662], ["Te", "9b", 0.1704, 0.8296, 0.2496], ["Se", "3a", 0, 0, 0.9379]], "relaxed_in": "r²SCAN", "starting_structure": "a calculated one from the Materials Project"}, "ground_state": {"method": "r²SCAN", "program": "dft", "energy_above_hull_meV_per_atom": 2, "magnetic_order": "none"}, "notes_on_the_results": {"notes": ["The conductivity would be 13% higher without four-phonon scattering, and 2% lower in the relaxation-time approximation.", "Our own correction for the longest sound waves, which phono3py's mesh samples poorly, gives 9% of the conductivity.", "By the fitted force constants, the lowest optical mode at Γ is 64 cm⁻¹, moving the atoms mostly perpendicular to c, with 63% of its kinetic energy on Te and 37% on Cu; and the lowest mode of the waves that double the cell, at q = (1/2, 0, 1/2), is 36 cm⁻¹, with 58% of its kinetic energy on Te and 28% on Cu. Under 40 cm⁻¹ the fit can be off by tens of cm⁻¹, and can hide a weak instability. A mode can be low because its atoms are heavy, so these shares needn't show which atom is held most loosely.", "A separate calculation of its harmonic spectrum, by frozen waves, found no imaginary mode at its own wavevectors."]}, "run_times": {"this_property": ["Drawing of randomly displaced supercells: 2 s on 4 vCPUs (AMD EPYC).", "r²SCAN single point, 58 runs: from 11 s (40 atoms, 9 k-points) to 22 s (40 atoms, 12 k-points) on 16 vCPUs (AMD EPYC), summing to 15 min.", "r²SCAN single point, 116 runs: from 16 s (24 atoms, 2×2×2 k-mesh) to 41 s (40 atoms, 6 k-points) on 4 vCPUs (AMD EPYC), summing to 55 min.", "r²SCAN DFPT permittivity and Born charges with their ground state (8 atoms, 108 k-points, 256-point k-mesh for the density and further k-points of its own for the field's response): 37 s on 16 vCPUs (AMD EPYC).", "phono3py and FourPhonon, phonon Boltzmann transport with three-phonon scattering and randomly sampled four-phonon processes, after a fit of force constants to given forces (8 atoms, 1,701 three-phonon q-points): 2.2 min on 16 vCPUs (AMD EPYC).", "Together these used 8.4 vCPU-hours."]}}